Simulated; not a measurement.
{"formula": "MgZnNiTi3O9", "space_group": "P3", "property": "orbital make-up of the electronic states", "method": {"name": "r²SCAN+U (U = 2.4 eV on Ni and 1.4 eV on Ti), with Löwdin's projections of the states", "program": "our DFT code", "known_error": "In our tests on eleven compounds of Cr to Ni, VASP's U, which acts on other orbitals than our DFT code's, gave the d states 1 to 9 points more of the valence edge, in one made the lowest empty state another band's, and moved the d states' centre up by up to 0.4 eV and the anion's p down by up to 0.6 in the five where those were compared, while another choice of orbitals often changes a share by 10 to 60% of itself."}, "notes": ["Our DFT code projects the states on free atoms' orbitals, made orthogonal by Löwdin's method, and our own script averages over energy, so counts and shares are approximate.", "A shell's centre is the mean energy of the middle 80% of its filled states, over all its element's atoms, and its marks are the means around their 10% and 90% points. Its count includes its share of the bonds, so a formally empty shell has one too.", "What a shell has below the lowest energy that is counted, as in the 2s bands of N, O and F, is left out, so its count can be short.", "In our tests against measurement (in arXiv:1505.05245 and arXiv:2007.11150), r²SCAN put the d states of Zn and Cd 1.6 to 3.2 eV too high.", "Energies are from the valence-band top, and states are counted down to −12 eV, or −17 for Zn 3d. A shell may have gaps between its marks, so its centre is a mean and needn't be a level. Weight in a distant band can pull a mark far out, and the centre too.", "The U lowers the filled states of the shell that it acts on and raises the empty ones, so these figures depend on its size.", "The shares of the highest filled and the lowest empty state are means over any states that are degenerate with them. Those within 0.3 eV can differ, since a flatter band nearby can outweigh that state.", "The rest of the states lies in shells that aren't named, such as most elements' outer s, or in no orbital, as between the atoms. Most metals' empty p shells aren't projected on, so their neighbours' counts and shares take in part of that weight.", "The remaining notes are on the crystal's structure and ground state.", "In our tests on oxides of divalent Mn or Ni, the gap in r²SCAN with a U was mostly too narrow, by up to 1.8 eV.", "r²SCAN+U can choose the wrong magnetic order, or give one to a crystal that really has none."], "caution": "The crystal's structure or ground state is in some doubt; see the notes after the results.", "values": {"filled_shells": {"Zn 3d": {"electrons_per_atom": 9.9, "centre_eV": -4.2, "lower_mark_eV": -5.2, "upper_mark_eV": -2.0}, "Ni 3d": {"electrons_per_atom": 8.2, "centre_eV": -2.36, "lower_mark_eV": -4.8, "upper_mark_eV": -0.5}, "Ti 3d": {"electrons_per_atom": 1.9, "centre_eV": -3.1, "lower_mark_eV": -4.9, "upper_mark_eV": -1.1}, "O 2p": {"electrons_per_atom": 5.1, "centre_eV": -2.47, "lower_mark_eV": -4.8, "upper_mark_eV": -0.6}}, "shares_within_0.3_eV_of_the_valence_band_top_percent": {"O 2p": 74, "Ni 3d": 15, "Ti 3d": 5, "Zn 3d": 3, "the rest": 2}, "shares_within_0.3_eV_of_the_conduction_band_bottom_percent": {"Ti 3d": 74, "Ni 3d": 11, "O 2p": 10, "the rest": 5}, "shares_of_the_highest_filled_state_percent": {"O 2p": 77, "Ni 3d": 16, "Ti 3d": 3, "Zn 3d": 2, "the rest": 2}, "shares_of_the_lowest_empty_state_percent": {"Ti 3d": 72, "Ni 3d": 15, "O 2p": 8, "the rest": 6}}, "structure": {"cell": {"a": 5.058, "c": 13.861}, "sites": [["Mg", "1a", 0, 0, 0], ["Mg", "1b", "1/3", "2/3", 0.3322], ["Zn", "1a", 0, 0, 0.7125], ["Zn", "1c", "2/3", "1/3", 0.6578], ["Ni", "1b", "1/3", "2/3", 0.0379], ["Ni", "1c", "2/3", "1/3", 0.3705], ["Ti", "1a", 0, 0, 0.2089], ["Ti", "1a", 0, 0, 0.4971], ["Ti", "1b", "1/3", "2/3", 0.5406], ["Ti", "1b", "1/3", "2/3", 0.8325], ["Ti", "1c", "2/3", "1/3", 0.1638], ["Ti", "1c", "2/3", "1/3", 0.8743], ["O", "3d", 0.0175, 0.6473, 0.9338], ["O", "3d", 0.0201, 0.7049, 0.5988], ["O", "3d", 0.0357, 0.3522, 0.4397], ["O", "3d", 0.3141, 0.0166, 0.1071], ["O", "3d", 0.3518, 0.3141, 0.2665], ["O", "3d", 0.3705, 0.0176, 0.7746]], "relaxed_in": "r²SCAN+U (U = 2.4 eV on Ni and 1.4 eV on Ti)", "starting_structure": "a calculated one from the Materials Project"}, "ground_state": {"method": "r²SCAN+U", "program": "our DFT code", "energy_above_hull_meV_per_atom": 12, "magnetic_order": "ferrimagnetic", "kind_of_order_is_decided_in_this_method": false}, "notes_on_the_results": {"notes": ["The remaining notes are on the crystal's structure and ground state.", "The magnetic order is undecided, since the lowest states are too close to rank with confidence. Its opposed Ni moments are equal, as in an antiferromagnet, and it counts as ferrimagnetic only because no symmetry relates their sites."]}, "run_times": {"this_property": ["Our DFT code, r²SCAN+U single point with density of states (30 atoms, 108 k-points, 676-point k-mesh for the density of states, spin-polarised): 3.7 min on 16 vCPUs (AMD EPYC)."]}}